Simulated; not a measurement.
{"formula": "FeIrBr6", "space_group": "P-31c", "property": "Mössbauer parameters", "of": {"nucleus": "193Ir"}, "method": {"name": "r²SCAN+rVV10", "program": "dft", "known_error": "These runs use the DFT code's usual PAW data, as the ground state did."}, "notes": ["The hyperfine field rests on the calculated magnetic order, leaves out its orbital and dipolar parts, which can be as large, and isn't given as a value. It has hardly been tested at this nucleus, and may be several times off.", "Spin–orbit coupling is left out, which can move the gradients at and beside Ir. In our tests it moved some heavy elements' by next to nothing, and Bi's in Bi₂Se₃ by over half.", "The gradients are those of the magnetic state, whose order, uneven filling of the orbitals or slight distortion can give a site a gradient or an asymmetry that the structure's symmetry forbids.", "The remaining notes are on the crystal's structure and ground state.", "In our tests on five chlorides and bromides, the gap in r²SCAN with a U was up to 1.5 eV too narrow.", "With spin–orbit coupling a gap in r²SCAN+U+rVV10 is usually too narrow, so it needn't be nearer the real one than the gap without.", "r²SCAN+U+rVV10 can choose the wrong magnetic order, or give one to a crystal that really has none."], "values": {"sites": {"Ir": {"isomer_shift_mm_per_s": -1.81, "quadrupole_splitting_mm_per_s": 0.07, "Vzz_1e21_V_per_m2": 0.49, "asymmetry": 0, "Vzz_axis": "along c", "contact_hyperfine_field_T": null}}}, "structure": {"cell": {"a": 6.374, "c": 12.084}, "sites": [["Fe", "2a", 0, 0, 0.25], ["Ir", "2c", "1/3", "2/3", 0.25], ["Br", "12i", 0.0205, 0.3412, 0.1313]], "relaxed_in": "r²SCAN+U+rVV10 (U = 2.5 eV on Fe)", "starting_structure": "a calculated one, made by putting other elements into a structure from the Materials Project or the Crystallography Open Database and relaxing it with the learned potential PET-OMat"}, "ground_state": {"method": "r²SCAN+U+rVV10", "program": "dft", "energy_above_hull_meV_per_atom": 0, "magnetic_order": "antiferromagnetic"}, "notes_on_the_results": {"notes": ["The parameters are for atoms at rest. Velocities are for the γ ray of 73 keV. They are calculated without the U, on the structure and in the magnetic order that r²SCAN+U+rVV10 gave. The splitting has the sign of eQVzz, for the ground level's tabulated quadrupole moment Q of +751 mb (Stone, IAEA, INDC(NDS)-0833, 2021).", "At Ir the calculation gives a contact hyperfine field of size 1.8 T.", "By Löwdin's projections in the DFT code, Ir's d orbitals hold 7.79 electrons, and dxy + dx²−y² − (dxz + dyz)/2 − dz² is +0.02, with z along the axis of Vzz. These counts move charge from anions to cations, so they compare only between sites with like neighbours, and to about 0.03 electron. A positive imbalance makes Vzz more positive, but uneven p orbitals, which aren't counted, often outweigh it.", "The isomer shift is against Ir metal, from the density at the nucleus by a straight line that is fitted to the measured shifts of 7 sites. So few sites make the known error itself unsure, and five of them are complex ions, which we calculated in salts of our own choice."]}, "run_times": {"this_property": ["r²SCAN+rVV10 single point with electric field gradients (16 atoms, 108 k-points, spin-polarised): 81 s on 4 vCPUs (Intel Xeon).", "r²SCAN+rVV10 single point (16 atoms, 32 k-points, spin-polarised): 34 s on 4 vCPUs (Intel Xeon).", "r²SCAN+rVV10 single point (16 atoms, 108 k-points, spin-polarised): 15 s on 16 vCPUs (Intel Xeon).", "r²SCAN+rVV10 single point (16 atoms, 108 k-points, spin-polarised): 44 s on 16 vCPUs (Intel Xeon).", "Together these used 23 vCPU-minutes."]}}